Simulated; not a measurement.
{"property": "binding of a point defect to a dislocation", "host": "Si", "host_structure": "diamond-cubic", "dislocation": "90° Shockley partial", "burgers_vector": "1/6⟨112⟩, 2.22 Å long", "line": "⟨110⟩", "glide_plane": "{111}", "form": "glide set, with the double-period reconstruction", "defect": "O in place of Si", "series": ["Substitutes for Si, and its vacancy, at the 90° Shockley partial (double period) in Si, by defect", "O in place of Si at the dislocations of Si, by dislocation", "Substitutional O at the 90° Shockley partial (double period) in diamond-cubic elements, by host"], "definition": "The defect's energy in the perfect crystal less that at its best place found at the core, each over the same cell without it, so that a positive value means attraction. The defect is defined by the atoms added and removed, and may take any shape. The main value has the Fermi level at the middle of each method's own gap, and on each side the charge that HSE06 makes stable there, among those found. The cores' own bands keep their filling.", "cell": "A periodic cell of 576 atoms, 15.4 Å long along the line, has two straight dislocations of opposite sign, joined by a ribbon of intrinsic stacking fault. Each lies 19 Å from the nearest other, and the cell was strained to cancel its mean stress, except along the line. One dislocation takes the defect.", "method": "Plane-wave PAW DFT in our DFT code, at 0 K, with no vibrations or spin–orbit coupling. Every run has a cutoff of 330 eV (the middle of its fade, and below the program's default for many elements) and Gaussian smearing of 0.01 eV. r²SCAN relaxed the structures, at its own lattice. The values in HSE06 and a dielectric-dependent r²SCAN hybrid (8.5% exact exchange, which is 1/ε∞ in r²SCAN) are single points on those. Each supercell's energy follows our DFT code's search for lower electronic states, magnetic ones included. The reference is a perfect supercell of 576 atoms with the same length along the line. Forces are under 0.02 eV/Å, at the k-point (¼, ¼, ¼). Charged cells have Kumagai and Oba's correction, with r²SCAN's static permittivity (a mean of 11.7), and the two cells are aligned by the potential at the atoms farthest from the cores. A charge counts only where our own test finds its carriers bound to the defect, and not spread through the cell or along a core. A carrier that only a hybrid's own relaxation would trap is missed.", "search": "At the core the learned potential PET-MAD made 79 relaxations, from unlike sites and from random leaps. At each charge of the main search another learned potential relaxed 59 starts. DFT relaxed 9 structures: the lowest of those and some sites picked for their strain or bonding, and at other charges its own lowest. The perfect crystal was searched likewise, with 16 in DFT.", "known_errors": "This kind of calculation missed its small check against measurements. In Si, r²SCAN binds neutral O 44% and neutral B 90% more strongly than measured, and neutral Au 53% more weakly, though measurements average over sites. A weaker check of sites, mostly against images of nitride alloys, passed with 9 of 10: in eight cases in GaN, AlN and diamond (four from one experiment) r²SCAN puts the solute on the observed side of the core, as its size alone would, and in GaN it picks the dislocation that gathers more Al, but not the one that gathers more Mg. Binding energies in other hosts, and the charge levels, are unchecked. In 15 repeats, a cell with 1.8 times the atoms changed r²SCAN's binding by 0.025 eV (3%) on average, and by up to 0.08 eV (20%) for a charged dopant in GaAs. In 5, a longer line changed it by 0.016 eV (1%) on average. In 29 random cases, two searches from different seeds, one twice as wide and neither with exchanges of atoms, gave main values within 0.05 eV in 25. For a vacancy and an interstitial in SiC they differed by 0.6 and 0.7 eV (19 and 66%). In 6 cases the energy at some charge differed by over 0.1 eV, so the other charges and the levels are less sure. On 67 bindings in 14 semiconductors, r²SCAN in VASP differed by 0.024 eV (2%) on average, and at most by 0.18 eV (43%), for Cu in InP. That leaves out five in which VASP ended in another spin state, and those in which it gave no value. In 58 tests of r²SCAN, PBEsol and RPBE on small cells, these settings gave forces within 0.5% of those at 600 eV with the default cores.", "charge": {"at_the_core": 0, "in_the_perfect_crystal": 0}, "binding_energy_eV": {"r²SCAN": 1.98, "HSE06": 2.06, "dielectric-dependent r²SCAN hybrid": 2.05}, "by_charge": {"+2": {"r²SCAN at the core": "not calculated", "r²SCAN in the perfect crystal": "leaves holes in a band"}, "+1": {"r²SCAN at the core": "not calculated", "r²SCAN in the perfect crystal": "2 Si at 1.70 Å, 1.0 μB, and metastable, as freeing carriers to a band gains 0.12 eV"}, "0": {"r²SCAN at the core": "2 Si at 1.67 Å, 0.0 μB", "r²SCAN in the perfect crystal": "2 Si at 1.69 Å, 0.0 μB", "binding_eV": {"r²SCAN": 1.98, "HSE06": 2.06}}, "−1": {"r²SCAN at the core": "leaves electrons in a band", "r²SCAN in the perfect crystal": "2 Si at 1.67 Å, 1.0 μB"}}, "charge_levels": {"about": "Transitions between the charges that count, in eV above the perfect crystal's valence edge, so with no shallow, hydrogen-like ones. HSE06 has only the charges that r²SCAN makes stable, or nearly so, in or near its gap, at the core or in the crystal. The core's are given only within the window in which the clean core stays neutral, as judged by the clean array's bands and by opening a bond to trap two carriers.", "r²SCAN": {"crystal's_gap": 0.77, "in_the_perfect_crystal": {"0/−1": 0.64}, "window": [0.07, 0.59], "at_the_core": "none found", "binding_eV_with_the_Fermi_level_at_the_window's_ends": [1.98, 1.98]}, "HSE06": {"crystal's_gap": 1.15, "in_the_perfect_crystal": {"+1/0": 0.06, "0/−1": 0.91}, "window": [0.09, 0.97], "at_the_core": "none found", "binding_eV_with_the_Fermi_level_at_the_window's_ends": [2.06, 1.99]}}, "structures_in_r²SCAN": {"about": "Of the main states. Atoms are given in Å from the guest, with z along the line, and at the core y normal to {111}. The crystal's nearest neighbours are 2.36 Å apart. A Löwdin charge depends on its basis, and suits only a comparison of the two places.", "clean_core": {"period_ang": 7.7, "in_7.70_ang_of_line": {"rings_of_3_4_5_or_7_atoms": {"5": 4, "7": 8}, "atoms_without_their_four_usual_neighbours": {}}, "shortest_and_longest_bonds_ang": {"Si–Si": [2.31, 2.46]}, "least_and_greatest_bond_angle_deg": [94, 134]}, "at_the_core": {"ang_from_the_core's_middle": 1.1, "side": "level with its middle", "clean_site's_Voronoi_volume_percent_over_the_crystal's": 0.8, "clean_site's_neighbours": {"Si": 4}, "electron's_potential_energy_at_the_clean_site_over_the_far_atoms'_eV": -0.13, "nearest_atoms": "2 Si at 1.67 Å", "ang_off_its_site": 1.36, "host_atoms_that_moved_over_0.3_bonds": 0, "Lowdin_charge_e": -0.78, "moment_added_to_the_cell_muB": 0.0, "atoms": ["O 0.00 0.00 0.00", "Si -1.66 -0.19 0.01", "Si 1.44 0.68 0.52", "Si 1.08 -2.14 -2.07", "Si 1.70 -0.22 2.70", "Si -2.07 -2.48 0.01", "Si 1.15 3.02 0.14", "Si 1.17 -2.43 2.01", "Si -2.75 0.71 -1.88", "Si -2.75 0.73 1.89", "Si 0.56 0.25 -3.40", "Si 3.71 -0.10 -0.12", "Si 2.07 -3.10 -0.07", "Si -1.01 -3.21 -1.94", "Si -1.02 -3.22 1.97", "Si -0.09 3.73 -1.80", "Si -1.74 -0.13 -3.81"]}, "in_the_perfect_crystal": {"nearest_atoms": "2 Si at 1.69 Å", "ang_off_its_site": 1.08, "host_atoms_that_moved_over_0.3_bonds": 0, "Lowdin_charge_e": -0.78, "moment_added_to_the_cell_muB": 0.0, "relaxation_volume_from_the_cell's_pressure_ang3": -14.3, "atoms": ["O 0.00 0.00 0.00", "Si -1.59 -0.26 0.50", "Si 1.23 -0.26 -1.13", "Si 1.50 0.16 2.60", "Si 0.58 2.78 1.02", "Si 0.40 0.60 -3.14", "Si -1.79 -2.58 0.71", "Si 1.52 -2.58 -1.20", "Si -2.92 0.60 -1.24", "Si -0.69 -3.38 -1.20", "Si -1.82 -0.18 -3.17", "Si -2.68 0.61 2.53", "Si 3.54 0.61 -1.04", "Si -0.58 3.59 -0.99", "Si 1.50 -2.30 2.59"]}}, "run_times": ["r²SCAN relaxation of the host alone in the dipole's cell, with a search for lower electronic states, in our DFT code (576 atoms): 339 s on 32 vCPUs (AMD EPYC).", "a search of a defect's sites and shapes, with the learned potential PET-MAD, 2 runs (576 atoms): 204 to 486 s each on 16 vCPUs (AMD EPYC, Intel Xeon).", "r²SCAN relaxation of the defect in the dipole's cell, with a search for lower electronic states, in our DFT code, 9 runs (576 atoms): 28 to 116 s each on one H100.", "relaxations with a learned potential, and not DFT, 9 runs (576 atoms): 4 to 21 s each on one shared H100.", "r²SCAN relaxation of the host after the guest has left, in the dipole's cell, with a search for lower electronic states, in our DFT code, 2 runs (576 atoms): 27 to 32 s each on one H100.", "HSE06 single point of the defect in the dipole's cell, with a search for lower electronic states, in our DFT code (576 atoms): 52 s on one H100.", "HSE06 single point of the host alone in the dipole's cell, with a search for lower electronic states, in our DFT code (576 atoms): 44 s on one H200.", "r²SCAN relaxation of carriers that the clean core traps, in the dipole's cell, with a search for lower electronic states, in our DFT code, 2 runs (576 atoms): 328 to 339 s each on 32 vCPUs (AMD EPYC).", "dielectric-dependent r²SCAN hybrid single point of the defect in the dipole's cell, with a search for lower electronic states, in our DFT code (576 atoms): 66 s on one H100.", "dielectric-dependent r²SCAN hybrid single point of the host alone in the dipole's cell, with a search for lower electronic states, in our DFT code (576 atoms): 54 s on one H200.", "r²SCAN relaxation of the host alone in the perfect supercell, with a search for lower electronic states, in our DFT code (576 atoms): 321 s on 32 vCPUs (AMD EPYC).", "r²SCAN relaxation of the defect in the perfect supercell, with a search for lower electronic states, in our DFT code, 16 runs (576 atoms): 36 to 140 s each on one H100.", "HSE06 single point of the defect in the perfect supercell, with a search for lower electronic states, in our DFT code, 3 runs (576 atoms): 51 to 57 s each on one H100.", "HSE06 single point of the host alone in the perfect supercell, with a search for lower electronic states, in our DFT code (576 atoms): 47 s on one H100.", "dielectric-dependent r²SCAN hybrid single point of the defect in the perfect supercell, with a search for lower electronic states, in our DFT code (576 atoms): 66 s on one H100.", "dielectric-dependent r²SCAN hybrid single point of the host alone in the perfect supercell, with a search for lower electronic states, in our DFT code (576 atoms): 56 s on one H200."]}